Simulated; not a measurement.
{"formula": "Mg2MnTiN4", "space_group": "P2/m", "property": "magnetic ordering temperature, exchange couplings and magnons", "method": {"name": "r²SCAN fit to collinear orders' energies, with a classical Monte Carlo", "program": "The DFT code and UppASD 6.0.2", "known_error": "On insulators in our tests, it came within a quarter of the measured ordering temperature for 8 of 17, and was mostly too high."}, "notes": ["These values belong to the calculated collinear order, which may well not be the real one, and another order would have others.", "The couplings are from the energies of collinear orders, with the relaxed crystal held. 26 runs were made, in cells of up to 32 atoms. The k-meshes have 60 to 135 points.", "The model leaves out anisotropy, which can hold a collinear order against a small gain.", "The Curie–Weiss temperature is much rougher than an ordering temperature, and can have the wrong sign where couplings compete.", "A coupling's neighbours are the number of such pairs that an atom of its first site has, on average.", "With the same couplings, quantum spins S would have mean-field and Curie–Weiss temperatures (S + 1)/S times as large as these classical ones.", "For Cr, Mn, Fe and Ni, r²SCAN's couplings are about 1.2 to 2.2 times too strong (judging by Alaei et al., arXiv:2504.15764). Classical spins order too low, which partly hides that in the temperature.", "The remaining notes are on the crystal's structure and ground state.", "r²SCAN can choose the wrong magnetic order, or give one to a crystal that really has none."], "caution": "Some of these results are doubtful; see the notes after them.", "values": {"neel_temperature_K": null, "mean_field_temperature_K": null, "curie_weiss_temperature_K": -102, "model_keeps_the_order": false, "magnon_bandwidth_meV": null, "mean_spins_with_what_they_induce_μB": {"Mn": 3.0}, "chief_couplings": [{"pair": "Mn–Mn", "distance_Å": 2.97, "neighbours": 2, "spins": "parallel", "J_meV": 1.4}, {"pair": "Mn–Mn", "distance_Å": 5.11, "neighbours": 2, "spins": "opposed", "J_meV": 0.28}, {"pair": "Mn–Mn", "distance_Å": 5.25, "neighbours": 2, "spins": "opposed", "J_meV": -0.5}, {"pair": "Mn–Mn", "distance_Å": 5.92, "neighbours": 4, "spins": "opposed", "J_meV": -3.86}, {"pair": "Mn–Mn", "distance_Å": 5.95, "neighbours": 2, "spins": "parallel", "J_meV": -3.69}, {"pair": "Mn–Mn", "distance_Å": 6.01, "neighbours": 2, "spins": "parallel", "J_meV": -0.63}, {"pair": "Mn–Mn", "distance_Å": 6.03, "neighbours": 4, "spins": "opposed", "J_meV": -1.14}]}, "structure": {"cell": {"a": 5.114, "b": 2.974, "c": 5.246, "beta": 109.13}, "sites": [["Mg", "1a", 0, 0, 0], ["Mg", "1e", 0.5, 0.5, 0], ["Mn", "1f", 0, 0.5, 0.5], ["Ti", "1g", 0.5, 0, 0.5], ["N", "2m", 0.2368, 0, 0.7261], ["N", "2n", 0.2538, 0.5, 0.2706]], "relaxed_in": "r²SCAN", "starting_structure": "a calculated one from the Alexandria database"}, "ground_state": {"method": "r²SCAN", "program": "dft", "energy_above_hull_meV_per_atom": 22, "magnetic_order": "antiferromagnetic"}, "notes_on_the_results": {"notes": ["They are fitted to E = −Σ J e·e over pairs of unit vectors, so a positive J favours parallel spins. There are 7 couplings, out to 6.0 Å, which take in those of longer bonds. The fit misses the energies by 0.18 meV per spin, where those energies span 23 meV per spin.", "All of one atom's couplings add up to: Mn +14.6 meV. In such a sum each counts as positive where it favours this order. In the model, parallel spins lie 20 meV per spin above this order, with the structure held.", "Cooled in UppASD, the model ends in a spiral or canted state, 0.38 meV per spin below this order. That gain is 4.9% of the cooled state's energy. In that state the Mn–Mn pairs at 5.92 Å that are opposed in this order have a mean cosine of −0.77, and the Mn–Mn pairs at 5.95 Å that are parallel in this order have a mean cosine of +0.17.", "In a classical Monte Carlo (UppASD) the cooled state orders at 35 K, against 59 K in mean field. Since that state isn't the collinear order that was calculated, neither of its temperatures is given as a value.", "The remaining notes are on the crystal's structure and ground state.", "Without a U, the gap in r²SCAN of a compound with moments on an open d shell can be several times too narrow."]}, "run_times": {"this_property": ["r²SCAN single point, 26 runs (spin-polarised): from 7 s (16 atoms, 120 k-points) to 22 s (32 atoms, 60 k-points) on 16 vCPUs (AMD EPYC), summing to 5.3 min.", "UppASD, classical Heisenberg Monte Carlo temperature scan with the model's ground state (2 spins and 18 couplings per cell, supercells of some thousands of spins): 27 s on 16 vCPUs (AMD EPYC).", "Together these used 93 vCPU-minutes."]}}